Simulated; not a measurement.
{"step": "TiF* + H* → Ti* + HF*", "face": "Al₃Ti(110)", "about": "Part of a network of reactions for the thermal atomic layer deposition of Al3Ti on itself. The slab was cut from the crystal at rev-vdW-DF2's lattice (a = 3.833, c = 8.610 Å), and is 8.1 Å thick, with its lowest 57% of atoms held and Al outermost. In rev-vdW-DF2 it had the lowest surface energy of 23 endings of 9 low-index faces that aren't polar, each in its smallest cell, at chemical potentials midway between those of the film's equilibria with its two neighbouring solids. In rev-vdW-DF2's tests of this slab with Cl, CO and an adatom, a finer k-mesh than the energies' moved an energy of adsorption by up to 0.03 eV (1.9%), a wider cell (where the site was the same) by 0.007 eV (0.5%), and more held layers by 0.07 eV (4.5%), where the percentages are of those energies' mean size.", "method": "Plane-wave PAW DFT in our DFT code. rev-vdW-DF2 made the structures and vibrations, from starts that learned potentials proposed, and r²SCAN+rVV10, optB88-vdW and RPBE are single points on those structures. optB88-vdW is close kin to rev-vdW-DF2, so their agreement shows little, and RPBE has no dispersion, so it binds large fragments too weakly. A star marks what is adsorbed. Each fragment is alone in its cell on a clean face, where a film that grows is crowded and rough. Energies are electronic, with no zero-point energy unless they say so. The slab is Al66Ti18, with its lowest 48 atoms held, in a cell of 1.40 nm² by 27.5 Å, with a dipole correction. Its k-mesh is 2×2 shifted for structures and 3×3 shifted for energies, which are extrapolated from a Gaussian smearing of 0.2 eV. Each energy had a search for lower electronic states. rev-vdW-DF2's also tested for a magnet, and the other methods have spin only where it found one. Wavenumbers are with the slab held still, so by the reduced mass the stretch of a bond to one of its atoms is too low, by up to about half where that atom is much the lighter. Reactants and products are each at their lowest found, and apart, from runs that aren't among those timed here. Atoms count as bonded within 1.22 times the sum of their covalent radii plus 0.1 Å, and hollows of different stacking aren't told apart.", "search": "The learned potential PET-MAD began 18 scans and 40 guesses with the bonds half made, and refined the lowest, which it also tried at 24 other places. Another learned potential climbed from 32 copies of the lowest tops. DFT tried 5 of the lowest paths, and a lower one may exist. Moves between sites and conformers are taken to be faster than the step. One calculator jumped between all these structures, which is the likely cause of any warning on its trajectory's energy.", "known_errors": ["Against 15 barriers of small molecules on Ru, Rh, Ir and NiAl, derived from measurements (three are those of functionals that match molecular beams, one of them RPBE), the mean absolute error was 0.41 eV (46% of the mean size) in rev-vdW-DF2, 0.50 (55%) in r²SCAN+rVV10, 0.35 (39%) in optB88-vdW and 0.16 (18%) in RPBE. On average rev-vdW-DF2 put the 7 from the gas 0.56 eV (77%) too low, the 5 splittings on the surface 0.29 eV (31%) too low and the 3 recombinations 0.28 eV (22%) too high. In rev-vdW-DF2, 29 differences between them of over 0.2 eV (0.87 on average) were 58% off, and 86% had the right sign. So rev-vdW-DF2 missed our pass mark (0.2 eV and 25%, with differences under 50% off and 85% right in sign). RPBE met it. Trends between faces are barely tested. No measured case had a halogen, a precursor or a large ligand, or was on Mo or a silicide.", "In all 26 whole reactions that were checked against tabulated enthalpies (of metal halides, carbonyls and RuO₄), all four methods put the way from the gaseous precursor to the film too far uphill, by a mean 1.6 to 1.9 eV a molecule (47% to 57% of the mean size). Their spread doesn't show this error, and how it's shared among the steps is unknown.", "A random 162 steps were searched again on PET-MAD alone, about three times as hard and from another seed. In rev-vdW-DF2 its top was over 0.1 eV lower (about 14% of a typical barrier) in 24, and that much higher in 11. Only 10 of the lower ones were converged saddles that lead to the products, and those were at most 0.5 eV lower.", "As a test of the program alone, VASP made r²SCAN+rVV10 single points on the same structures for 1099 steps of smaller fragments without spin. Its barriers differed from our DFT code's by a mean 0.004 eV (0.6% of their mean size), and by at most 0.03."], "outcome": "The top is a saddle that was converged on DFT's forces, with a negative curvature along its mode. DFT relaxations from its two sides gave the structures before and after it. Those could stop at 0.05 eV/Å, so either may be a shelf and no true minimum.", "top_above_the_reactants_eV": {"rev-vdW-DF2": 2.42, "r²SCAN+rVV10": 2.47, "optB88-vdW": 2.47, "RPBE": 2.21, "range": "0.26 eV, 11% of their mean size (0.05 eV without RPBE)"}, "reaction_energy_eV": {"rev-vdW-DF2": 2.24, "r²SCAN+rVV10": 2.41, "optB88-vdW": 2.29, "RPBE": 2.14, "range": "0.27 eV, 12% of their mean size (0.17 eV without RPBE)", "signs": "agree"}, "rates": {"about": "By transition-state theory, at kT/h over the highest in free energy of the top and the two sides, with no tunnelling, diffusion or count of equivalent paths. Where two fragments meet, a constant is per site, and is to be multiplied by both coverages. The adsorbate's atoms vibrate harmonically on a rigid slab, with imaginary modes and those under 50 cm⁻¹ raised to that, which understates the entropy of what is loosely bound.", "°C": [200, 300, 400], "forward": {"rev-vdW-DF2_zero_point_change_to_the_top_eV": 0.05, "rev-vdW-DF2_prefactor_over_the_top_at_300_°C_per_s": "2.1e+13", "log10_rate_constant_per_s": {"rev-vdW-DF2": [-13.0, -8.3, -5.1], "r²SCAN+rVV10": [-13.6, -8.8, -5.5], "optB88-vdW": [-13.6, -8.8, -5.5], "RPBE": [-10.8, -6.5, -3.5], "range": [2.8, 2.3, 2.0], "range_without_RPBE": [0.6, 0.5, 0.4]}}, "backward": {"rev-vdW-DF2_zero_point_change_to_the_top_eV": 0.01, "rev-vdW-DF2_prefactor_over_the_top_at_300_°C_per_s": "6.5e+11", "log10_rate_constant_per_s": {"rev-vdW-DF2": [9.9, 10.2, 10.4], "r²SCAN+rVV10": [11.1, 11.2, 11.3], "optB88-vdW": [9.7, 10.1, 10.3], "RPBE": [11.0, 11.1, 11.2], "range": [1.4, 1.1, 1.0], "range_without_RPBE": [1.4, 1.1, 1.0]}}}, "in_rev-vdW-DF2": {"apart": {"TiF*": "Ti to 5 Al", "H*": "H to 2 Al and 1 Ti", "Ti*": "Ti to 4 Al and 1 Ti", "HF*": "no bond to the slab"}, "along_the_path": {"before": {"eV_against_the_top_on_the_structures_mesh": -2.68, "parting_Ti1–F2_Å": 1.79, "forming_F2–H3_Å": 2.87, "bonded": "Ti to 5 Al; H to 1 Al"}, "top": {"eV_against_the_top_on_the_structures_mesh": 0.0, "parting_Ti1–F2_Å": 3.84, "forming_F2–H3_Å": 0.95, "bonded": "Ti to 5 Al"}, "after": {"eV_against_the_top_on_the_structures_mesh": -0.01, "parting_Ti1–F2_Å": 4.7, "forming_F2–H3_Å": 0.95, "bonded": "Ti to 5 Al"}}, "at_the_top": {"bonds_to_the_slab_Å": {"Ti1–Al(s)": [2.56, 2.76, 2.76, 2.77, 2.77]}, "own_bonds_Å": {"F2–H3": 0.95}, "bader_charge_e": 0.52, "bader_charges_e": {"Ti1": 0.63, "F2": -0.74, "H3": 0.63}, "work_function_eV": {"clean": 4.3, "with_it": 4.32}, "moment_of_the_cell_μB": 1.02, "largest_move_of_a_slab_atom_Å": 0.28, "wavenumbers_cm-1": "36i 33 84 117 180 215 240 361 3520", "structure_Å": "Ti1 0.00 0.00 1.17; F2 0.00 -3.36 3.03; H3 0.01 -3.40 2.08; Al(s) 0.00 0.03 -1.38; Al(s) -1.33 2.15 0.06; Al(s) 1.34 -2.12 0.02; Al(s) 1.33 2.15 0.06; Al(s) -1.34 -2.11 0.02"}}, "notes_on_the_results": {"doubts": ["The minimum just before the top, with the reactants side by side, lies 0.27 eV below them apart, so the barrier from there is that much higher."]}, "run_times": ["a search for a fragment's poses with the learned potential PET-MAD (86 atoms): 109 s on 16 vCPUs (AMD EPYC).", "a search for a step's saddles with the learned potential PET-MAD (87 atoms): 2,568 s on 16 vCPUs (AMD EPYC).", "rev-vdW-DF2 search for a saddle and its ends in our DFT code, with the learned potential PET-MAD choosing the steps, 2 runs (87 atoms): 1,127 to 9,075 s each on 16 vCPUs (AMD EPYC, Intel Xeon).", "rev-vdW-DF2 relaxation of a slab in our DFT code (84 atoms): 22 s on 16 vCPUs (AMD EPYC).", "rev-vdW-DF2 single point on a slab in our DFT code, with a search for lower electronic states, 3 runs (84 to 87 atoms): 15 to 588 s each on 16 vCPUs (AMD EPYC, Intel Xeon).", "r²SCAN+rVV10 single point on a slab in our DFT code, with a search for lower electronic states, 2 runs (84 to 87 atoms): 85 to 1,403 s each on 16 vCPUs (AMD EPYC).", "optB88-vdW single point on a slab in our DFT code, with a search for lower electronic states, 2 runs (84 to 87 atoms): 29 to 181 s each on 16 vCPUs (AMD EPYC).", "RPBE single point on a slab in our DFT code, with a search for lower electronic states, 2 runs (84 to 87 atoms): 21 to 207 s each on 16 vCPUs (AMD EPYC).", "searches for saddles and their ends with a learned potential, and not DFT (87 atoms): 15 s on one shared H100.", "rev-vdW-DF2 force constants of an adsorbate by finite differences in our DFT code (87 atoms): 322 s on 16 vCPUs (AMD EPYC)."]}